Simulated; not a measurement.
{"formula": "Y7Ni2Se2", "space_group": "Imm2", "property": "Bader charges", "method": {"name": "r²SCAN, with Bader's analysis of an all-electron density by linearised augmented plane waves (LAPW), on the structure that was relaxed by PAW", "program": "The DFT code, after a first analysis in the DFT code", "known_error": "LAPW is used since a first analysis by PAW showed a very flat density between the atoms. There a small change of the density can create, remove or multiply the electrons outside the atoms, and the DFT code warns that even a small error or strain can change an atom's charge by over 1 e. We give no figure for LAPW's own error, and these values are for one functional, one volume and one k-mesh, and for its default basis. A larger basis can still change or remove a faint maximum."}, "notes": ["Sites are numbered by element in the order of the structure's list, and are given only where an element's atoms differ by 0.05 e or more.", "A Bader charge is not an oxidation state: in a salt it's usually smaller, and in an alloy it also counts how the atoms share the space.", "Our own script averages the atoms' charges, and gives any maximum of the density on a bond between two like atoms of a non-metal or metalloid to those atoms.", "Electrons between the atoms, as in an electride, count as an atom's unless the density has a maximum there."], "caution": "The crystal's structure or ground state is in some doubt; see the notes after the results.", "structure": {"cell": {"a": 3.803, "b": 15.174, "c": 9.437}, "sites": [["Y", "2a", 0, 0, 0], ["Y", "4d", 0, 0.1231, 0.4051], ["Y", "4d", 0, 0.313, 0.6065], ["Y", "4d", 0, 0.3622, 0.2558], ["Ni", "4d", 0, 0.2412, 0.9117], ["Se", "2a", 0, 0, 0.6533], ["Se", "2b", 0, 0.5, 0.7508]], "relaxed_in": "r²SCAN", "starting_structure": "a calculated one from the Open Quantum Materials Database"}, "values": {"mean_charges_e": {"Y": 1.25, "Ni": -2.66, "Se": -1.64}, "charges_of_unlike_sites_e": {"Y1": 0.93, "Y2": 1.43, "Y3": 1.13, "Y4": 1.35}, "mean_basin_volumes_Å3": {"Y": 20.0, "Ni": 33.1, "Se": 32.2}, "electrons_outside_the_atoms_per_formula_unit": 0.14}, "ground_state": {"method": "r²SCAN", "program": "dft", "energy_above_hull_meV_per_atom": 29, "magnetic_order": "ferromagnetic", "kind_of_order_is_decided_in_this_method": false}, "notes_on_the_results": {"notes": ["The density has maxima away from the nuclei, whose 0.14 electrons per formula unit belong to no atom.", "Those maxima are faint: on the way to a nearby nucleus the density falls by at most 0.035%. The charges of a formula unit's atoms add up to the electrons outside the atoms, and so depend on them too.", "A run by PAW on the same build, with a cutoff of 700 eV, has 0.14 electrons per formula unit outside the atoms, and the same charges within 0.01 e.", "The LAPW run was spin-polarised, and its cell of 11 atoms ended with an absolute magnetisation of 1.84 μB, for the first analysis's 1.82. Its warning lost_moment compares with the moments that it began with.", "The remaining notes are on the crystal's structure and ground state.", "The magnetic order is undecided, since the lowest states are too close to rank with confidence. DFT often gives a metal weak moments that the real one lacks, so this one's may not be real."]}, "run_times": {"this_property": ["r²SCAN single point with Bader charges, 2 runs (11 atoms, 320 k-points, spin-polarised): 90 s to 3.6 min each on 16 vCPUs (AMD EPYC).", "r²SCAN all-electron LAPW single point with Bader charges (11 atoms, 320 k-points, spin-polarised): 12 min on 16 vCPUs (Intel Xeon).", "r²SCAN single point with Bader charges (11 atoms, 320 k-points, spin-polarised, 700 eV cutoff): 4.5 min on 4 vCPUs (Intel Xeon).", "Together these used 4.8 vCPU-hours."]}}